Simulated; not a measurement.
{"formula": "ZnAs", "space_group": "Pbca", "property": "the band gap in the modified Becke–Johnson potential, a semilocal stand-in for a hybrid", "method": {"name": "the mBJ potential, starting from the crystal as relaxed in r²SCAN", "program": "VASP 6.6.1", "run_in": "mBJ", "in_general": "Tran and Blaha's potential (2009) is made for gaps. It is self-consistent on the ground state's structure and magnetic order, without spin–orbit coupling. In our tests against measured gaps, it erred by 0.2 eV without bias for 29 common s–p semiconductors, where r²SCAN was 0.55 too low. mBJ averaged 0.7 too low for wide-gap insulators, 0.4 for empty d shells and 1.3 for copper(I). Open d shells can be far off. VASP gives the potential and its levels, and our own scripts find the band edges.", "caveats": ["The authors of mBJ fitted its two parameters to the measured band gaps of 23 solids, and this crystal may have been among them."]}, "values": {"band_gap_in_mBJ_in_eV": 0.89, "excess_of_the_least_direct_gap_over_the_band_gap_in_mBJ_in_eV": 0.38}, "structure": {"cell": {"a": 5.676, "b": 7.24, "c": 7.563}, "sites": [["Zn", "8c", 0.0361, 0.1149, 0.1333], ["As", "8c", 0.1367, 0.5738, 0.8991]], "relaxed_in": "r²SCAN", "starting_structure": "a measured one from the Crystallography Open Database"}, "notes_on_the_results": {"notes": ["Band gap in mBJ, by VASP, on the structure that r²SCAN gave: 0.89 eV, indirect, from a point near k = (0.43, 0, 0) to a point near k = (0.28, 0.24, 0.13). At their nearest, the two edges' k-points lie 0.29 Å⁻¹ apart. The least direct gap is 1.27 eV, at a point near k = (0.32, 0.16, 0.07). Here k is in the reciprocal axes of the conventional cell.", "The potential's strength c, which follows from the cell's mean of |∇ρ|/ρ, is 1.22. Becke and Johnson's own potential has c = 1.", "Band gap in r²SCAN itself, by our DFT code in the ground state: 0.62 eV, indirect, from a point near k = (0.45, 0, 0) to a point near k = (0.28, 0.24, 0.12)."]}, "run_times": {"this_calculation": ["VASP, mBJ ground state and band-edge search (16 atoms, 72 k-points): 5.9 min on 16 vCPUs (AMD EPYC)."]}}